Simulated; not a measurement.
{"formula": "NaCuTiS3", "space_group": "Pnma", "property": "point defect", "of": {"defect": "interstitial S"}, "method": {"name": "HSE06 supercell at one k-point, with the atoms held where r²SCAN left them after a search in PBEsol, and corrected for its size", "program": "VASP 6.6.1, with our DFT code for the band gap and the permittivities, and pydefect 0.10.1 for the correction"}, "notes": ["Charges from 0 to −2 were calculated, in a supercell of 72 atoms whose images lie 9.6 Å apart. There, at one mean-value k-point, away from Γ, VASP relaxed eight defect structures with PBEsol, and then, with r²SCAN, the best at each charge that the defect held. A relaxation stops, often at its first step in the second functional, once it is predicted to gain under 4 meV more in the first or 8 meV in the second, and that gain is counted. One that runs out of steps may have up to 50 meV left. The size correction (after Kumagai and Oba) uses a static permittivity of 10 to 74 by axis, from our DFT code's perturbation theory with r²SCAN. That functional gives this crystal a direct gap of only 0.29 eV, so the permittivity is a rough one, from a coarse k-mesh that avoids the points of high symmetry.", "VASP then ran HSE06 on one of the defect's structures and on the perfect cell, with the atoms held. Those are the states that were stable in r²SCAN or might become so, and the hybrid hasn't tested any other charge. The valence-band top is the perfect cell's highest level, moved by r²SCAN's step from its k-point to the true top, and the gap of 1.0 eV is HSE06's by our DFT code.", "Only its likeliest places were calculated, so a lower one may have been missed. Only the nearest neighbours are listed, so longer bonds may be left out.", "The remaining notes are on the crystal's structure and ground state.", "r²SCAN puts Cu's and Ag's filled d levels too high, so such a compound's gap is typically 0.6 to 1.1 eV too narrow, and can close."], "values": {"host_band_gap_eV": 0.96, "stable_charges": [0], "further_charges_may_be_stable": true, "transition_levels": []}, "structure": {"cell": {"a": 12.886, "b": 3.572, "c": 9.587}, "sites": [["Na", "4c", 0.234, 0.25, 0.0421], ["Cu", "4c", 0.4885, 0.25, 0.5947], ["Ti", "4c", 0.0116, 0.25, 0.3258], ["S", "4c", 0.0948, 0.25, 0.5653], ["S", "4c", 0.3665, 0.25, 0.761], ["S", "4c", 0.401, 0.25, 0.3728]], "relaxed_in": "r²SCAN", "starting_structure": "a calculated one from the Materials Project"}, "ground_state": {"method": "r²SCAN", "program": "our DFT code", "energy_above_hull_meV_per_atom": 0, "magnetic_order": "none"}, "notes_on_the_results": {"notes": ["The defect is neutral at every Fermi level, with no level found in the gap. No positive state was found to be stable in the gap. No negative state was found to be stable in the gap.", "Counting from the valence-band top, the study from r²SCAN's energies, in the same gap, has no level in the gap.", "At a charge of 0, it has 1 S at 1.98 Å.", "No run was made at a positive charge, since the search stops where PBEsol shows no level of the defect's own for more holes, so such a state isn't ruled out."], "on_the_method": {"known_error": "This sort of defect wasn't checked systematically, but donors' levels deeper than 0.1 eV were 0.3 eV from measured ones on average, and anion vacancies' 0.5 eV."}}, "run_times": {"this_property": ["Our DFT code, r²SCAN single point (24 atoms, 20 k-points): 12 s on 4 vCPUs (AMD EPYC).", "Our DFT code, HSE06 single point with band energies, 2 runs (24 atoms, 48 k-points): 2.6 min (bands at 1 k-point) and 3.3 min (bands at 5 k-points) on 32 vCPUs (AMD EPYC).", "Our DFT code, HSE06 single point (24 atoms, 48 k-points): 2.5 min on 32 vCPUs (AMD EPYC).", "Our DFT code, r²SCAN single point with band energies (24 atoms, 48 k-points, bands at 4 k-points): 13 s on 4 vCPUs (AMD EPYC).", "Our DFT code, r²SCAN DFPT permittivity and Born charges with their ground state (24 atoms, 24 k-points): 6.5 min on 16 vCPUs (AMD EPYC).", "Our DFT code, r²SCAN DFPT Γ-point phonons with their ground state (24 atoms, 24 k-points): 51 min on 16 vCPUs (AMD EPYC).", "pydefect, finite-size charge corrections, 3 runs: 3 to 4 s each on 4 vCPUs (AMD EPYC), summing to 11 s.", "Its runs, timed or not, include those on the perfect crystal, and the semilocal search for the defect's structures."]}}